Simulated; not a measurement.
{"formula": "La4GeBiN", "space_group": "Cmcm", "property": "orbital make-up of the electronic states", "method": {"name": "r²SCAN+rVV10, with Löwdin's projections of the states", "program": "our DFT code", "known_error": "In our tests on 61 crystals, our DFT code and VASP agreed within 0.05 eV on a centre and 1 point on a share nine times in ten, but another choice of orbitals often changes a share by 10 to 60% of itself, and typically moves a centre by 0.1 eV, or by 0.3 for an early metal's d and 0.7 for a metal's p."}, "notes": ["Our DFT code projects the states on free atoms' orbitals, made orthogonal by Löwdin's method, and our own script averages over energy, so counts and shares are approximate.", "A shell's centre is the mean energy of the middle 80% of its filled states, over all its element's atoms, and its marks are the means around their 10% and 90% points. Its count includes its share of the bonds, so a formally empty shell has one too.", "What a shell has below the lowest energy that is counted, as in the 2s bands of N, O and F, is left out, so its count can be short.", "Energies are from the Fermi level, and states are counted down to −12 eV, or −17 for Ge 4s and Bi 6s. A shell may have gaps between its marks, so its centre is a mean and needn't be a level. Weight in a distant band can pull a mark far out, and the centre too.", "Densities of states are of both spins, and are converged to about 5%, except beside narrow peaks and in dips. Those at the Fermi level are averaged over about 0.1 eV, so beside a steep edge they take in its tail.", "The rest of the states lies in shells that aren't named, such as most elements' outer s, or in no orbital, as between the atoms. Most metals' empty p shells aren't projected on, so their neighbours' counts and shares take in part of that weight.", "The d shell of La is wide enough to take in part of the neighbours' states, so its weight in the filled states and at the Fermi level can be too high.", "The f shell of La is empty in the free atom, so its count is mixed in from other states, and its weight in the filled states and at the Fermi level depends much on the projection.", "These states are calculated without spin–orbit coupling, which would split Bi 6p.", "The remaining notes are on the crystal's structure and ground state.", "r²SCAN+rVV10 can give a metal moments that are too large, or that the real one lacks, and can choose the wrong order."], "structure": {"cell": {"a": 6.813, "b": 17.512, "c": 6.806}, "sites": [["La", "4c", 0, 0.065, 0.25], ["La", "4c", 0, 0.416, 0.25], ["La", "8d", 0.25, 0.25, 0], ["Ge", "4c", 0, 0.8857, 0.25], ["Bi", "4c", 0, 0.6082, 0.25], ["N", "4c", 0, 0.2798, 0.25]], "relaxed_in": "r²SCAN+rVV10", "starting_structure": "a calculated one from the Alexandria database"}, "values": {"filled_shells": {"La 5d": {"electrons_per_atom": 1.9, "centre_eV": -2.17, "lower_mark_eV": -5.4, "upper_mark_eV": -0.2}, "La 4f": {"electrons_per_atom": 0.2, "centre_eV": -2.03, "lower_mark_eV": -3.9, "upper_mark_eV": -0.3}, "Ge 4s": {"electrons_per_atom": 1.4, "centre_eV": -7.77, "lower_mark_eV": -8.0, "upper_mark_eV": -7.5}, "Ge 4p": {"electrons_per_atom": 3.1, "centre_eV": -1.6, "lower_mark_eV": -2.5, "upper_mark_eV": -0.9}, "Bi 6s": {"electrons_per_atom": 1.6, "centre_eV": -11.04, "lower_mark_eV": -11.2, "upper_mark_eV": -10.9}, "Bi 6p": {"electrons_per_atom": 3.7, "centre_eV": -2.59, "lower_mark_eV": -3.5, "upper_mark_eV": -1.8}, "N 2p": {"electrons_per_atom": 3.8, "centre_eV": -3.33, "lower_mark_eV": -4.3, "upper_mark_eV": -2.1}}, "states_at_the_fermi_level_per_eV_per_atom": 0.51, "mean_states_per_eV_per_atom_in_ranges_from_the_fermi_level": {"−1.5 to 0 eV": 0.43, "−0.3 to 0 eV": 0.61, "0 to 0.3 eV": 0.67, "0 to 1.5 eV": 1.25}, "shares_at_the_fermi_level_percent": {"La 5d": 78, "La 4f": 8, "Ge 4p": 5, "N 2p": 2, "Bi 6p": 2, "the rest": 5}, "states_at_the_fermi_level_per_eV_per_atom_of_its_element": {"La 5d": 0.7, "La 4f": 0.075, "Ge 4s": 0.006, "Ge 4p": 0.18, "Bi 6s": 0.004, "Bi 6p": 0.061, "N 2p": 0.082}}, "ground_state": {"method": "r²SCAN+rVV10", "program": "our DFT code", "energy_above_hull_meV_per_atom": 81, "magnetic_order": "ferromagnetic"}, "notes_on_the_results": {"notes": ["Within 1.5 eV of the Fermi level the density of states, per eV and atom and averaged over about 0.1 eV, is highest (4.34) at the upper end of that range. Within 1.5 eV of the Fermi level it is lowest (0.091) at −0.70 eV."]}, "run_times": {"this_property": ["Our DFT code, r²SCAN+rVV10 single point with density of states (14 atoms, 180 k-points, 1,210-point k-mesh for the density of states, spin-polarised): 4.2 min on 16 vCPUs (Intel Xeon)."]}}